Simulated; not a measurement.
{"formula": "Si", "crystal": "Si", "space_group": "Fd-3m", "property": "how much a point defect lowers the lattice thermal conductivity", "of": {"defect": "Nb on Si's site", "site": "8a (0.125, 0.125, 0.125)", "charge": -1, "unpaired_electrons": 2, "guest's_distance_from_that_site_in_r²SCAN_Å": 0.0, "masses_amu": {"Nb": 92.9, "Si": 28.1}, "1e20_per_cm3_as_percent_of_the_atoms": 0.2}, "series": ["Defects on Si's site in Si, at a charge of −1, as scatterers of heat", "Nb on Si's site in Si, at each charge, as a scatterer of heat", "Nb on Si's site in different crystals, at a charge of −1, as a scatterer of heat"], "method": {"programs": "VASP 6.6.1 for the forces, phono3py 4.13 for three-phonon scattering and the Boltzmann equation, FourPhonon 1.3 for four-phonon scattering, and our own scripts for the sum over the three lowest branches, isotope scattering (by Tamura's formula), relaxations, force constants and T-matrix", "steps": ["The defect's spin and starting structure were taken from a separate search of ours in VASP, among several structures. By that search's energies in r²SCAN, set against HSE06's band edges, this is its stable charge for Fermi levels from 0.71 to 1.14 eV above the valence-band top, in a gap of 1.14 eV.", "It was relaxed in r²SCAN in supercells of 64 and 216 sites, and from r²SCAN's structure in HSE06 and in PBEsol in 64, each at that method's own lattice constants, in a uniform background charge, with its spin held. Since one k-point can distort a defect in the small supercell, r²SCAN relaxed it there with 4 symmetric ones, and the force that one alone then leaves was taken out of the other two methods' relaxations. Its distances and stretching constants are given for the large supercell in r²SCAN, and for the small one in the other two. ", "In each of those, force constants were calculated for the guest and its first neighbours, and for any far-moved or spin-bearing atoms and their neighbours, by moves of ±0.02 Å, with symmetry used for equivalent atoms. In r²SCAN's small supercell that was done for the nearest 17 atoms, out to about the second neighbours, and every method takes the outer ones' part from there. HSE06 and PBEsol take the change from the small supercell to the large one from r²SCAN. Further out, to about 11 Å, the change in the force constants comes from the defect's strain and the pure crystal's third-order constants.", "Each phonon's rate of scattering is the T-matrix's, which holds to all orders for one defect in an endless crystal (after Mingo and others, 2010). It's averaged over the defect's orientations, multiplied by the concentration, and added to the phonon's other rates. A rate that is given for a frequency is a weighted mean over the phonons within about 12% of it, each scaled to it as the fourth power (or within about 20% and as the square, for the pure crystal's). So near a sharp resonance it can be far from the rate at that very frequency. Mass and bonds interfere, so their separate parts don't add up to the whole. A resonance here is a frequency at which one scattering channel's phase shift rises through an odd multiple of π/2, where that channel scatters as strongly as it can. It may be sharp or very broad, and is counted only if the shift goes on by at least 0.1π before it falls back. The shifts are found with the crystal's spectrum smoothed over about 0.2% of its highest frequency, so a resonance that needs a sharper feature of that spectrum, such as a flat band's edge, isn't counted. In 200 tests on coarser grids of frequencies and wavevectors, 96% gave the same result within 3%. In the others the lowest resonance moved by up to 60%, or was found on only one grid.", "The pure crystal was relaxed in each method, at 0 K and with no thermal expansion. HSE06's was relaxed in r²SCAN with the hybrid's change in the forces and stress added, as found in a supercell of 64 atoms.", "Its harmonic force constants come from moving each atom by ±0.02 Å, in r²SCAN in a supercell of 216 atoms. HSE06's and PBEsol's are those, plus the method's own difference from r²SCAN in 64 atoms. Each supercell has one k-point, away from Γ, and a cutoff of 420 eV.", "Its third- and fourth-order constants were fitted to the forces in small, randomly shaken supercells, in r²SCAN and in PBEsol. HSE06 has no fit of its own. It takes r²SCAN's, with the third order multiplied by 1.02, the ratio of the two methods' cubic forces in one shaken supercell.", "The conductivity is the lattice's alone, with three-phonon, four-phonon and natural isotope scattering, and is a mean over directions unless one is named. Relaxation times were summed over a mesh of 29,791 wavevectors, except in the three lowest branches, which our own script summed over 6,000 distinct ones that crowd towards Γ. There the three- and four-phonon rates are interpolated, with the three-phonon ones near Γ calculated on meshes two and four times as fine. For longer waves than were calculated, both are taken to fall as the square of the frequency. What the full solution of the Boltzmann equation adds to the relaxation times' result was taken from a mesh of 9,261 wavevectors, and the tunnelling between branches was added."], "known_error": "This method missed our pass mark against measurements at 300 K. For 11 impurities that give few free carriers, r²SCAN's added thermal resistivity is typically off by a factor of 1.6, either way, where the mark was 1.5. The worst three are off by 2.5 to 3, and the conductivity itself typically by 22%. Of 21 pairs of their samples that differ clearly, 15 are in the right order. A twelfth impurity gave no result. It's much worse for dopants that give free carriers. For five in Si, 3C-SiC and GaN, the measured added resistivity is typically four times r²SCAN's, and can be far more, probably because the carriers' own scattering is left out. So these values aren't those of a crystal with that many free carriers. The change in the force constants is cut off beyond the nearest atoms, in every method alike. Against r²SCAN's own forces for a frozen sound wave, on ten dopants, that put the bonds' part of the scattering off by about 10% in the middle of the acoustic band, and by a typical factor of 1.5 (2.7 at worst) at the lowest frequencies tested, either way. Against published calculations of 12 defects, r²SCAN's added resistivity is within 40% for nine. For three shallow dopants it's about two to four times smaller than theirs, which we haven't explained."}, "results": {"r²SCAN": {"mean_conductivity_at_300_K_without_free_carriers_W_per_m_K": {"pure": 159, "1e17 per cm³": 158, "1e18 per cm³": 152, "1e19 per cm³": 124, "1e20 per cm³": 64.6, "1e21 per cm³": 20.8}, "defects_per_cm3_that_lower_it_by": {"a tenth": 2.9e+18, "half": 5.8e+19}, "with_1e20_defects_per_cm3": {"fall_at_300_K_percent": 59, "added_thermal_resistivity_at_300_K_m_K_per_kW": 9.2, "conductivity_at_300_K_with_part_of_the_scattering_W_per_m_K": {"the change of mass alone": 84.0, "the change of the bonds alone": 86.6}, "other_conductivities_W_per_m_K": {"at 200 K": {"pure": 285, "with_defects": 89.6}, "at 400 K": {"pure": 110, "with_defects": 52.1}, "at 600 K": {"pure": 67.1, "with_defects": 37.8}, "with boundaries that limit free paths to 20 nm, at 300 K": {"pure": 17.9, "with_defects": 12.7}, "with boundaries that limit free paths to 100 nm, at 300 K": {"pure": 46.2, "with_defects": 23.3}, "with boundaries that limit free paths to 1000 nm, at 300 K": {"pure": 95.0, "with_defects": 35.5}}, "below_which_half_of_the_heat_is_carried_by_relaxation_times_at_300_K": {"frequency_THz": {"pure": 3.1}, "free_path_nm": {"pure": 370}}, "mean_scattering_rates_of_phonons_at_300_K_per_ns": {"1 THz": {"by_the_defects": 0.39, "by_their_mass_alone": 0.16, "by_their_bonds_alone": 0.19, "in_the_pure_crystal": 0.95}, "1.5 THz": {"by_the_defects": 2.9, "by_their_mass_alone": 1.0, "by_their_bonds_alone": 1.0, "in_the_pure_crystal": 2.5}, "2 THz": {"by_the_defects": 26, "by_their_mass_alone": 4.7, "by_their_bonds_alone": 3.9, "in_the_pure_crystal": 5.5}, "3 THz": {"by_the_defects": 100, "by_their_mass_alone": 130, "by_their_bonds_alone": 62, "in_the_pure_crystal": 14}, "4 THz": {"by_the_defects": 190, "by_their_mass_alone": 94, "by_their_bonds_alone": 220, "in_the_pure_crystal": 41}, "6 THz": {"by_the_defects": 130, "by_their_mass_alone": 51, "by_their_bonds_alone": 110, "in_the_pure_crystal": 53}}}, "lowest_resonance": {"frequency_THz": 2.5}, "the_guest's_neighbours": [{"to": "4 Si", "distance_Å": 2.5, "stretching_constant_eV_per_Å2": 9.1}], "Si's_neighbours_in_the_pure_crystal": [{"to": "4 Si", "distance_Å": 2.36, "stretching_constant_eV_per_Å2": 7.8}], "principal_stiffnesses_against_moving_that_atom_alone_eV_per_Å2": {"Nb": [13.7, 13.7, 13.7], "Si in the pure crystal": [13.8, 13.8, 13.8]}}, "HSE06": {"mean_conductivity_at_300_K_without_free_carriers_W_per_m_K": {"pure": 167, "1e17 per cm³": 166, "1e18 per cm³": 159, "1e19 per cm³": 128, "1e20 per cm³": 66.2, "1e21 per cm³": 21.0}, "defects_per_cm3_that_lower_it_by": {"a tenth": 2.6e+18, "half": 5.4e+19}, "with_1e20_defects_per_cm3": {"fall_at_300_K_percent": 60, "added_thermal_resistivity_at_300_K_m_K_per_kW": 9.1, "conductivity_at_300_K_with_part_of_the_scattering_W_per_m_K": {"the change of mass alone": 88.0, "the change of the bonds alone": 88.4}, "other_conductivities_W_per_m_K": {"at 200 K": {"pure": 302, "with_defects": 91.6}, "at 400 K": {"pure": 116, "with_defects": 53.5}, "at 600 K": {"pure": 70.9, "with_defects": 39.1}, "with boundaries that limit free paths to 20 nm, at 300 K": {"pure": 18.1, "with_defects": 12.7}, "with boundaries that limit free paths to 100 nm, at 300 K": {"pure": 46.6, "with_defects": 23.4}, "with boundaries that limit free paths to 1000 nm, at 300 K": {"pure": 97.0, "with_defects": 35.5}}, "below_which_half_of_the_heat_is_carried_by_relaxation_times_at_300_K": {"frequency_THz": {"pure": 3.0}, "free_path_nm": {"pure": 440}}, "mean_scattering_rates_of_phonons_at_300_K_per_ns": {"1 THz": {"by_the_defects": 0.42, "by_their_mass_alone": 0.16, "by_their_bonds_alone": 0.21, "in_the_pure_crystal": 0.88}, "1.5 THz": {"by_the_defects": 3.2, "by_their_mass_alone": 0.99, "by_their_bonds_alone": 1.2, "in_the_pure_crystal": 2.3}, "2 THz": {"by_the_defects": 35, "by_their_mass_alone": 4.7, "by_their_bonds_alone": 4.5, "in_the_pure_crystal": 5.0}, "3 THz": {"by_the_defects": 94, "by_their_mass_alone": 130, "by_their_bonds_alone": 97, "in_the_pure_crystal": 13}, "4 THz": {"by_the_defects": 200, "by_their_mass_alone": 93, "by_their_bonds_alone": 220, "in_the_pure_crystal": 39}, "6 THz": {"by_the_defects": 130, "by_their_mass_alone": 51, "by_their_bonds_alone": 110, "in_the_pure_crystal": 56}}}, "lowest_resonance": {"frequency_THz": 2.4}, "the_guest's_neighbours": [{"to": "4 Si", "distance_Å": 2.49, "stretching_constant_eV_per_Å2": 9.6}], "Si's_neighbours_in_the_pure_crystal": [{"to": "4 Si", "distance_Å": 2.35, "stretching_constant_eV_per_Å2": 8.1}], "principal_stiffnesses_against_moving_that_atom_alone_eV_per_Å2": {"Nb": [13.8, 13.8, 13.8], "Si in the pure crystal": [14.3, 14.3, 14.3]}}, "PBEsol": {"mean_conductivity_at_300_K_without_free_carriers_W_per_m_K": {"pure": 127, "1e17 per cm³": 126, "1e18 per cm³": 121, "1e19 per cm³": 97.5, "1e20 per cm³": 52.5, "1e21 per cm³": 17.5}, "defects_per_cm3_that_lower_it_by": {"a tenth": 2.5e+18, "half": 5.8e+19}, "with_1e20_defects_per_cm3": {"fall_at_300_K_percent": 59, "added_thermal_resistivity_at_300_K_m_K_per_kW": 11, "conductivity_at_300_K_with_part_of_the_scattering_W_per_m_K": {"the change of mass alone": 71.6, "the change of the bonds alone": 67.8}, "other_conductivities_W_per_m_K": {"at 200 K": {"pure": 231, "with_defects": 73.1}, "at 400 K": {"pure": 87.3, "with_defects": 41.9}, "at 600 K": {"pure": 52.9, "with_defects": 30.1}, "with boundaries that limit free paths to 20 nm, at 300 K": {"pure": 15.3, "with_defects": 10.9}, "with boundaries that limit free paths to 100 nm, at 300 K": {"pure": 36.2, "with_defects": 19.2}, "with boundaries that limit free paths to 1000 nm, at 300 K": {"pure": 73.1, "with_defects": 28.7}}, "below_which_half_of_the_heat_is_carried_by_relaxation_times_at_300_K": {"frequency_THz": {"pure": 2.6}, "free_path_nm": {"pure": 540}}, "mean_scattering_rates_of_phonons_at_300_K_per_ns": {"1 THz": {"by_the_defects": 0.64, "by_their_mass_alone": 0.2, "by_their_bonds_alone": 0.35, "in_the_pure_crystal": 1.1}, "1.5 THz": {"by_the_defects": 6.3, "by_their_mass_alone": 1.4, "by_their_bonds_alone": 2.0, "in_the_pure_crystal": 2.8}, "2 THz": {"by_the_defects": 390, "by_their_mass_alone": 7.4, "by_their_bonds_alone": 8.6, "in_the_pure_crystal": 6.3}, "3 THz": {"by_the_defects": 210, "by_their_mass_alone": 160, "by_their_bonds_alone": 280, "in_the_pure_crystal": 21}, "4 THz": {"by_the_defects": 150, "by_their_mass_alone": 54, "by_their_bonds_alone": 150, "in_the_pure_crystal": 66}, "6 THz": {"by_the_defects": 110, "by_their_mass_alone": 42, "by_their_bonds_alone": 110, "in_the_pure_crystal": 84}}}, "lowest_resonance": {"frequency_THz": 2.1}, "the_guest's_neighbours": [{"to": "4 Si", "distance_Å": 2.48, "stretching_constant_eV_per_Å2": 9.4}], "Si's_neighbours_in_the_pure_crystal": [{"to": "4 Si", "distance_Å": 2.35, "stretching_constant_eV_per_Å2": 7.7}], "principal_stiffnesses_against_moving_that_atom_alone_eV_per_Å2": {"Nb": [13.1, 13.1, 13.1], "Si in the pure crystal": [13.1, 13.1, 13.1]}}}, "agreement": "At 300 K, 1e20 of these defects per cm³ lower the mean conductivity by 59% in r²SCAN, 60% in HSE06 and 59% in PBEsol. So the methods roughly agree on the added resistivity, whose largest value is 1.22 times the smallest. Beside that of the Si that it replaces, the guest's mean stiffness is 1% lower in r²SCAN, 3% lower in HSE06 and the same in PBEsol. In every method the changes of mass and of the bonds scatter about equally. The lowest resonance is at 2.5 THz in r²SCAN, 2.4 THz in HSE06 and 2.1 THz in PBEsol.", "structure": {"host": {"cell_in_Å": {"r²SCAN": {"a": 5.44}, "HSE06": {"a": 5.432}, "PBEsol": {"a": 5.436}}, "sites_in_r²SCAN": [["Si", "8a", 0.125, 0.125, 0.125]], "origin_choice": 2, "starting_structure": "a measured one from the Crystallography Open Database"}, "the_guest's_place_in_r²SCAN_as_fractions_of_the_cell": [0.125, 0.125, 0.125], "nearby_atoms_in_r²SCAN_in_Å_from_the_guest_with_x_along_a_and_y_in_the_plane_of_a_and_b": [["Nb", 0.0, 0.0, 0.0], ["Si", 1.44, -1.44, 1.44], ["Si", 1.44, 1.44, -1.44], ["Si", -1.44, 1.44, 1.44], ["Si", -1.44, -1.44, -1.44], ["Si", -0.01, -2.75, -2.75], ["Si", -2.75, -2.74, 0.0], ["Si", 2.74, 2.75, 0.0], ["Si", 2.75, 0.01, -2.75], ["Si", 0.0, 2.75, -2.74], ["Si", -2.75, 0.0, -2.74], ["Si", 0.0, -2.74, 2.75], ["Si", 2.75, -2.75, 0.01], ["Si", 2.74, 0.0, 2.75], ["Si", -0.01, 2.75, 2.75], ["Si", -2.75, 0.01, 2.75], ["Si", -2.75, 2.75, 0.01]]}, "notes": {"on all the methods": ["These values are for this defect alone, spread at random, with no clusters or precipitates. The higher concentrations may be far more than the crystal can dissolve.", "A charged defect comes with free carriers or with other defects that balance its charge, and their own scattering is left out, as is any heat that carriers conduct. For a shallow dopant, the free carriers can scatter more than the dopant does.", "Scattering by the defect's spin, or by its hopping between equivalent distortions, is left out.", "Spin–orbit coupling is left out.", "In r²SCAN, the added resistivity at 1e20 per cm³ changes by 2.5% without the finest mesh of wavevectors, by relaxation times, and by 0.9% if the second neighbours' own force constants come from the strain alone.", "In the small supercell, one k-point leaves a force of up to 0.17 eV/Å in r²SCAN on the structure that was relaxed with several. So the defect feels its periodic images strongly there, and the other methods' differences from r²SCAN are less sure.", "The pure crystal's own force constants and scattering rates were calculated once beforehand, in 83 core-hours, which the runs below leave out.", "VASP prints its BRMIX warning once in a charged cell's first, rough run, since that starts from neutral atoms' density. That one is harmless."]}, "run_times": ["r²SCAN relaxation in VASP, 2 runs (64 to 216 atoms): 412 to 900 s each on 32 vCPUs (Intel Xeon).", "r²SCAN relaxation in VASP (64 atoms): 77 s on 16 vCPUs (Intel Xeon).", "r²SCAN force constants in VASP (64 atoms): 730 s on 16 vCPUs (AMD EPYC).", "the change in the force constants, and the supercell's stability, 4 runs: 1 to 2 s each on 4 vCPUs (AMD EPYC).", "r²SCAN force constants in VASP, 2 runs (216 atoms): 2,232 to 2,759 s each on 32 vCPUs (AMD EPYC).", "the change in the force constants, matched between the supercells, 3 runs: 1 to 2 s each on 4 vCPUs (Intel Xeon).", "the T-matrix, and the Boltzmann equation in phono3py, 3 runs: 342 to 378 s each on 16 vCPUs (AMD EPYC).", "the scattering's phase shifts, for any resonances, 3 runs: 73 to 79 s each on 16 vCPUs (AMD EPYC, Intel Xeon).", "HSE06 relaxation in VASP (64 atoms): 531 s on 16 vCPUs (AMD EPYC).", "HSE06 single point, with the orbitals' phases, in VASP (64 atoms): 366 s on 16 vCPUs (Intel Xeon).", "HSE06 force constants in VASP, 2 runs (64 atoms): 1,262 to 1,331 s each on 16 vCPUs (AMD EPYC).", "PBEsol relaxation in VASP (64 atoms): 79 s on 16 vCPUs (Intel Xeon).", "PBEsol force constants in VASP (64 atoms): 320 s on 16 vCPUs (AMD EPYC)."]}